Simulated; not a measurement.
{"formula": "CdFeSn(PO4)3", "space_group": "R3c", "property": "altermagnetism and spin splitting", "method": {"name": "r²SCAN+U (U = 2.5 eV on Fe)", "program": "dft", "known_error": "Its classing of a given order agreed with a second analysis for all 137 antiferromagnets in our tests, and r²SCAN overstated the largest splitting by 40% in the one metal that we set against photoemission (Yang et al., arXiv:2405.12575)."}, "notes": ["In the calculated order, spins are opposed in all of the Fe–Fe pairs at 6.16 Å and in none at 8.64 Å. The real crystal's pattern can be another.", "The remaining notes are on the crystal's structure and ground state.", "In our tests on oxides, the gap in r²SCAN with a U missed measured ones by 0.5 eV on average, and was about as often too wide as too narrow.", "r²SCAN+U can choose the wrong magnetic order, or give one to a crystal that really has none."], "values": {"is_altermagnet": true, "largest_spin_moment_within_a_sphere_μB": 4.04, "wave_type": "g", "mean_splitting_in_the_top_1_eV_of_filled_states_eV": 0.008, "mean_splitting_in_the_bottom_1_eV_of_empty_states_eV": 0.002, "largest_splitting_in_those_filled_states_eV": 0.059, "is_clearly_below_other_sorts_of_order": true, "best_other_order_less_best_altermagnet_meV_per_magnetic_atom": 5.6}, "structure": {"cell": {"a": 8.645, "c": 21.684}, "sites": [["Cd", "6a", 0, 0, -0.0007], ["Fe", "6a", 0, 0, 0.1437], ["Sn", "6a", 0, 0, 0.3508], ["P", "18b", 0.0019, 0.2944, 0.2458], ["O", "18b", 0.0015, 0.1948, 0.1885], ["O", "18b", 0.0162, 0.1834, 0.9152], ["O", "18b", 0.1378, 0.4601, 0.9726], ["O", "18b", 0.1692, 0.4802, 0.2451]], "relaxed_in": "r²SCAN+U (U = 2.5 eV on Fe)", "starting_structure": "a calculated one from the Materials Project"}, "ground_state": {"method": "r²SCAN+U", "program": "dft", "energy_above_hull_meV_per_atom": 0, "magnetic_order": "antiferromagnetic"}, "notes_on_the_results": {"notes": ["It is an altermagnet, of g-wave type. No translation or inversion takes one spin's atoms to the other's, but a glide reflection does. So the two spins' bands are split, with a sign that changes across four surfaces through Γ. Of the orders that were searched, the best that isn't an altermagnet lies 5.6 meV per Fe higher. That compares the best order of each sort on the structure and k-points of the search's rougher runs, and so leaves out what each gains by relaxing. An order that alternates from cell to cell is no altermagnet. For each of the 3 distinct ways to double the cell, the one that is most like this order was also run, with no atom moved from this order's own relaxed structure. The lowest of those, which alternates across the (012) planes, lies 5.6 meV per Fe higher. The energy that is given for the best other order counts the lowest of the doubled cells too.", "The splittings leave out spin–orbit coupling, and are between each band and the same band of the other spin at its k-point. A mean splitting is over a mesh of 251 k-points that is skewed to keep off the planes where symmetry allows no splitting. The largest splitting found in the top 1 eV of the filled states is 0.059 eV, between −0.79 and −0.73 eV from the valence top, at a point near k = (0.24, 0.25, 0.68). Bands are paired in order of energy, which understates a splitting where they cross. Here k is in the reciprocal axes of the conventional cell."]}, "run_times": {"this_property": ["r²SCAN+U single point with band energies (36 atoms, 108 k-points, bands at 125 k-points, spin-polarised): 2.5 min on 16 vCPUs (Intel Xeon).", "r²SCAN+U single point, 4 runs (spin-polarised): from 31 s (36 atoms, 4×4×4 k-mesh) to 1.8 min (72 atoms, 32 k-points) on 16 vCPUs (Intel Xeon), summing to 4.1 min.", "Together these used 1.8 vCPU-hours."]}}